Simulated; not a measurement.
{"formula": "AgTiO3", "space_group": "P-1", "property": "relaxed structure and formation energy", "method": {"name": "r²SCAN", "program": "dft", "known_error": "On oxides and halides in our tests, it missed measured formation enthalpies by 0.07 eV per atom and volumes by 1% on average. Its competing phases and elements may have used any of our builds. Put on one zero, their energies agreed within 0.13 meV per atom in nine of ten, but about one magnetic run in fifty ended in another state."}, "notes": ["A learned potential took the relaxation's first steps, and DFT finished it. No distortion of lower symmetry was looked for, except any that an order of spins or orbitals brings, so the crystal may be unstable against one.", "The hull is built from a list of measured and predicted phases of these elements, in the same method. Most of those were relaxed by a learned potential and then loosely by DFT, which in a few left the potential's cell as it was.", "In our tests the cohesive energies of 22 transition metals missed by 0.4 eV per atom on average, and a compound carries its elements' errors in proportion.", "A label such as Ag1 counts that element's sites, in the structure's order.", "The formation energy is relative to fcc Ag, ω-Ti (lower in r²SCAN than its usual form) and O₂ molecules.", "Our list of phases has no other structure of this formula, so none was compared.", "Its gap is called direct or indirect in the zone of the magnetic cell, which is twice as large as the crystal's primitive cell and folds its bands.", "r²SCAN can choose the wrong magnetic order, or give one to a crystal that really has none."], "caution": "Some of these results are doubtful; see the notes after them.", "structure": {"cell": {"a": 3.615, "b": 8.145, "c": 8.809, "alpha": 104.51, "beta": 97.93, "gamma": 93.44}, "sites": [["Ag", "1a", 0, 0, 0], ["Ag", "1h", 0.5, 0.5, 0.5], ["Ag", "2i", 0.0296, 0.8595, 0.5793], ["Ti", "2i", 0.2184, 0.5605, 0.8648], ["Ti", "2i", 0.37, 0.7762, 0.2237], ["O", "2i", 0.1379, 0.2895, 0.7763], ["O", "2i", 0.1912, 0.595, 0.6709], ["O", "2i", 0.2956, 0.7803, 0.0025], ["O", "2i", 0.2846, 0.499, 0.1071], ["O", "2i", 0.4169, 0.0048, 0.3077], ["O", "2i", 0.4721, 0.7293, 0.4544]], "relaxed_in": "r²SCAN", "before_relaxation": {"source": "a calculated one from the Alexandria database", "space_group": "P-1", "cell": {"a": 3.647, "b": 8.297, "c": 8.958, "alpha": 104.88, "beta": 98.13, "gamma": 92.68}, "sites": [["Ag", "1a", 0, 0, 0], ["Ag", "1h", 0.5, 0.5, 0.5], ["Ag", "2i", 0.0333, 0.8622, 0.5804], ["Ti", "2i", 0.2164, 0.5605, 0.8649], ["Ti", "2i", 0.3644, 0.774, 0.224], ["O", "2i", 0.1416, 0.2916, 0.7752], ["O", "2i", 0.1899, 0.5963, 0.6739], ["O", "2i", 0.284, 0.7783, 0.0043], ["O", "2i", 0.2855, 0.4991, 0.1071], ["O", "2i", 0.4108, 0.0014, 0.3072], ["O", "2i", 0.4728, 0.732, 0.4571]]}}, "values": {"formation_energy_eV_per_atom": -1.997, "energy_above_hull_meV_per_atom": 61, "cohesive_energy_eV_per_atom": 5.21, "band_gap_eV": 0.27, "gap_is_direct": false, "least_direct_gap_eV": 0.31, "density_g_per_cm3": 5.47, "volume_Å3_per_atom": 12.38, "magnetic_order": "antiferromagnetic", "kind_of_order_is_decided_in_this_method": true, "net_moment_μB_per_formula_unit": 0.0, "dimensions_of_bonding": 3, "is_polar": false, "nearest_neighbours_Å": {"Ti–O": 1.79, "Ag–O": 2.01}, "neighbours": {"Ag1": "4 O (2 at 2.14 and 2 at 2.90 Å, the nearest two 180° apart) [AgO₄, flat, with angles of 66, 114 and 180°; 2 more O at 3.03 Å]", "Ag2": "6 O (2 at 2.01, 2 at 2.02 and 2 at 2.69 Å) [AgO₄ square, angles 84 to 96°]", "Ag3": "5 O (4 at 2.20 to 2.24 and 1 at 2.55 Å) and 1 Ag at 2.97 Å [1 more O at 3.02 Å]", "Ti1 and Ti2": "6 O at 1.79 to 2.30 Å [TiO₆ octahedron, uneven bonds, angles 74 to 107°]", "O1": "3 Ti (1 at 1.88, 1 at 1.89 and 1 at 2.14 Å, the nearest two 147° apart)", "O2": "1 Ti at 1.79 Å and 3 Ag (1 at 2.02, 1 at 2.55 and 1 at 2.69 Å)", "O3": "2 Ti at 1.87 and 1.94 Å (112° apart) and 1 Ag at 2.14 Å", "O4": "4 Ti (2 at 1.89 to 1.92 and 2 at 2.22 to 2.30 Å, the nearest two 143° apart)", "O5": "1 Ti at 1.81 Å and 3 Ag (1 at 2.20, 1 at 2.22 and 1 at 2.90 Å)", "O6": "3 Ag (1 at 2.01, 1 at 2.22 and 1 at 2.24 Å) and 1 Ti at 2.15 Å"}, "shortest_distances_of_other_pairs_Å": {"Ti–Ti": 3.16, "Ag–Ti": 3.22}, "lowest_mixture_of_other_formulas": [{"formula": "TiO2", "space_group": "I4_1/amd", "share_of_atoms": 0.6, "formation_energy_eV_per_atom": -3.326, "structure_is_from": "the Materials Project"}, {"formula": "AgO", "space_group": "P2_1/c", "share_of_atoms": 0.4, "formation_energy_eV_per_atom": -0.156, "structure_is_from": "the Materials Project"}], "energy_above_that_mixture_meV_per_atom": 61}, "notes_on_the_results": {"notes": ["Through its 4 O, Ag1 shares edges with 2 Ti, and corners with 4 Ag (Ag–O–Ag 89 to 128°) and 2 Ti. Through its 6 O, Ag2 shares edges with 6 Ag, and corners with 6 Ti. Through its 5 O, Ag3 shares edges with 4 Ag, and corners with 2 Ag (Ag–O–Ag 89 to 128°) and 5 Ti. Through its 6 O, Ti1 shares edges with 5 Ti, and corners with 4 Ag and 2 Ti (Ti–O–Ti 143°). Through its 6 O, Ti2 shares edges with 1 Ag and 3 Ti, and corners with 5 Ag and 2 Ti (Ti–O–Ti 147°).", "The TiO₂ in the mixture lies 14 meV per atom below its usual form, which is in space group P4_2/mnm (COD 9001681).", "In r²SCAN, a gap as narrow as this crystal's is often half the real one, or less."]}, "run_times": {"relaxation_and_ground_state": ["The learned potential PET-MAD, first guess at the structure, which DFT may not use (20 atoms): 11 s on 4 vCPUs (Intel Xeon).", "r²SCAN single point, 19 runs: from 9 s (20 atoms, 128 k-points, light settings) to 2.3 min (40 atoms, 210 k-points, spin-polarised) on 16 vCPUs (AMD EPYC), summing to 8.9 min.", "r²SCAN relaxation, 2 runs: 35 s (20 atoms, 160 k-points, 8 steps) and 5.4 min (40 atoms, 210 k-points, spin-polarised, 7 steps) on 16 vCPUs (AMD EPYC).", "r²SCAN single point with band energies, 2 runs (40 atoms, 210 k-points, spin-polarised): 3.1 min (bands at 59 k-points) and 3.6 min (bands at 156 k-points) on 16 vCPUs (AMD EPYC).", "Together these used 5.8 vCPU-hours."]}}